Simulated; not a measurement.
{"formula": "Eu2RuH6", "space_group": "Fm-3m", "property": "orbital make-up of the electronic states", "method": {"name": "r²SCAN, with Löwdin's projections of the states", "program": "our DFT code", "known_error": "In our tests on 61 crystals, our DFT code and VASP agreed within 0.05 eV on a centre and 1 point on a share nine times in ten, but another choice of orbitals often changes a share by 10 to 60% of itself, and typically moves a centre by 0.1 eV, or by 0.3 for an early metal's d and 0.7 for a metal's p."}, "notes": ["Our DFT code projects the states on free atoms' orbitals, made orthogonal by Löwdin's method, and our own script averages over energy, so counts and shares are approximate.", "A shell's centre is the mean energy of the middle 80% of its filled states, over all its element's atoms, and its marks are the means around their 10% and 90% points. Its count includes its share of the bonds, so a formally empty shell has one too.", "Energies are from the valence-band top, and states are counted down to −12 eV, or −17 for Eu 5d. A shell may have gaps between its marks, so its centre is a mean and needn't be a level. Weight in a distant band can pull a mark far out, and the centre too.", "The shares of the highest filled and the lowest empty state are means over any states that are degenerate with them. Those within 0.3 eV can differ, since a flatter band nearby can outweigh that state.", "The rest of the states lies in shells that aren't named, such as most elements' outer s, or in no orbital, as between the atoms. Most metals' empty p shells aren't projected on, so their neighbours' counts and shares take in part of that weight.", "The d shell of Eu is wide enough to take in part of the neighbours' states, so its weight in the filled states can be too high.", "These states are calculated without spin–orbit coupling, which would split Eu 4f.", "The remaining notes are on the crystal's structure and ground state.", "r²SCAN can make the volume of a compound of divalent Eu 5% too small.", "r²SCAN puts europium's filled 4f states too high, so the real gap may be much wider than r²SCAN's.", "r²SCAN can choose the wrong magnetic order, or give one to a crystal that really has none."], "values": {"filled_shells": {"Eu 5d": {"electrons_per_atom": 1.3, "centre_eV": -4.76, "lower_mark_eV": -6.9, "upper_mark_eV": -2.2}, "Eu 4f": {"electrons_per_atom": 6.9, "centre_eV": -0.13, "lower_mark_eV": -0.2, "upper_mark_eV": 0.0}, "Ru 4d": {"electrons_per_atom": 7.4, "centre_eV": -3.4, "lower_mark_eV": -6.4, "upper_mark_eV": -2.5}, "H 1s": {"electrons_per_atom": 1.1, "centre_eV": -5.31, "lower_mark_eV": -7.2, "upper_mark_eV": -4.0}}, "shares_within_0.3_eV_of_the_valence_band_top_percent": {"Eu 4f": 98, "Eu 5d": 1, "Ru 4d": 1}, "shares_within_0.3_eV_of_the_conduction_band_bottom_percent": {"Eu 5d": 41, "Ru 4d": 32, "Eu 4f": 16, "H 1s": 7, "the rest": 4}, "shares_of_the_highest_filled_state_percent": {"Eu 4f": 98, "Ru 4d": 2}, "shares_of_the_lowest_empty_state_percent": {"Ru 4d": 32, "Eu 4f": 30, "Eu 5d": 26, "H 1s": 9, "the rest": 4}, "other_spins_edge_below_the_valence_band_top_eV": 2.38, "other_spins_edge_above_the_conduction_band_bottom_eV": 0.11, "top_and_bottom_have_opposite_spins": false}, "structure": {"cell": {"a": 7.469}, "sites": [["Eu", "8c", 0.25, 0.25, 0.25], ["Ru", "4a", 0, 0, 0], ["H", "24e", 0.2303, 0, 0]], "relaxed_in": "r²SCAN", "starting_structure": "a calculated one from the Materials Project"}, "ground_state": {"method": "r²SCAN", "program": "our DFT code", "energy_above_hull_meV_per_atom": 0, "magnetic_order": "ferromagnetic"}, "run_times": {"this_property": ["Our DFT code, r²SCAN single point with density of states (9 atoms, 7×7×7 k-mesh, 13×13×13 k-mesh for the density of states, spin-polarised): 11 s on 16 vCPUs (AMD EPYC)."]}}